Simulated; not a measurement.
{"formula": "Na2LiGaAs2", "space_group": "Cmce", "property": "electric field gradients and quadrupole couplings", "method": {"name": "r²SCAN", "program": "dft", "known_error": "In our tests on 74 crystals, 83 quadrupole couplings of various elements lay typically 10% from the measured ones, and within 25% four times in five, though small ones can be far off."}, "notes": ["The gradients are for atoms at rest. Vzz is the tensor's principal value of largest size. A coupling is the size of eQVzz/h, for the isotope's tabulated quadrupole moment Q (Stone, IAEA, INDC(NDS)-0833, 2021). A site's number counts its element's sites in the structure's order.", "The remaining notes are on the crystal's structure and ground state.", "The gap in r²SCAN is typically 20 to 30% too narrow, by our tests."], "structure": {"cell": {"a": 12.007, "b": 13.967, "c": 5.879}, "sites": [["Na", "8e", 0.25, 0.1774, 0.25], ["Na", "8f", 0, 0.1758, 0.7204], ["Li", "8d", 0.3805, 0, 0], ["Ga", "8d", 0.1317, 0, 0], ["As", "8e", 0.25, 0.3931, 0.25], ["As", "8f", 0, 0.1065, 0.2176]], "relaxed_in": "r²SCAN", "starting_structure": "a measured one from the Crystallography Open Database"}, "values": {"sites": {"Na1": {"Vzz_1e21_V_per_m2": 0.3, "asymmetry": 0.46, "isotope": "23Na", "quadrupole_coupling_size_MHz": 0.758, "highest_NQR_line_MHz": 0.392}, "Na2": {"Vzz_1e21_V_per_m2": -0.25, "asymmetry": 0.33, "isotope": "23Na", "quadrupole_coupling_size_MHz": 0.637, "highest_NQR_line_MHz": 0.324}, "Li": {"Vzz_1e21_V_per_m2": 0.015, "asymmetry": 0.09, "isotope": "7Li", "quadrupole_coupling_size_MHz": 0.014, "highest_NQR_line_MHz": 0.007}, "Ga": {"Vzz_1e21_V_per_m2": 0.6, "asymmetry": 0.49, "isotope": "69Ga", "quadrupole_coupling_size_MHz": 2.5, "highest_NQR_line_MHz": 1.3}, "As1": {"Vzz_1e21_V_per_m2": -13.6, "asymmetry": 0.53, "Vzz_axis": "at 89° to its shortest bond (to Ga)", "isotope": "75As", "quadrupole_coupling_size_MHz": 102, "highest_NQR_line_MHz": 53.5}, "As2": {"Vzz_1e21_V_per_m2": -13.7, "asymmetry": 0.35, "Vzz_axis": "at 87° to its shortest bond (to Ga)", "isotope": "75As", "quadrupole_coupling_size_MHz": 103, "highest_NQR_line_MHz": 52.6}}}, "ground_state": {"method": "r²SCAN", "program": "dft", "energy_above_hull_meV_per_atom": 0, "magnetic_order": "none"}, "notes_on_the_results": {"notes": ["By Löwdin's projections, As1's p orbital along the axis of Vzz holds 1.65 electrons, and the two across it 1.31 each on average; As2's p orbital along the axis of Vzz holds 1.65 electrons, and the two across it 1.32 each on average. These counts move charge from anions to cations, so they compare only between sites with like neighbours, and to about 0.03 electron. In our tests such counts followed large changes of a gradient, but not always those of about 10%."]}, "run_times": {"this_property": ["r²SCAN single point with electric field gradients (24 atoms, 72 k-points): 32 s on 4 vCPUs (AMD EPYC).", "r²SCAN single point (24 atoms, 72 k-points): 47 s on 4 vCPUs (AMD EPYC).", "Together these used 5.3 vCPU-minutes."]}}